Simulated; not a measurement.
{"material": "amorphous Ta₇₀La₃₀ oxide", "nominal_atomic_percent": {"La": 9.38, "O": 68.75, "Ta": 21.88}, "how_its_cells_were_made": "The learned potential PET-MAD-S 1.6 cooled 6 melts of about 99 atoms (starting temperature 4200 to 4500 K) at 92 to 99 K/ps, with its pressure corrected to DFT's, to 45% of their starting temperature, and then to 300 K in a few ps. VASP, in r²SCAN+rVV10 without spin, then relaxed each glass's atoms and volume at 0 K. Springs kept the hot anions from pairing. So fast a quench leaves more disorder than a real glass has, and the composition may really crystallise or unmix.", "cell": "Number 5 of 6. One cell's values scatter about the glass's.", "atoms_in_the_cell": {"La": 9, "O": 66, "Ta": 21}, "structure": {"method": "A learned potential's quench, last relaxed in r²SCAN+rVV10 by our DFT code.", "cubic_cell_side_angstrom": 11.178, "positions_angstrom": {"La": [[5.36, 3.91, 1.37], [0.25, 5.28, 2.07], [9.72, 11.15, 10.13], [2.76, 10.3, 3.93], [10.83, 0.78, 5.29], [4.66, 4.04, 6.66], [0.7, 7.71, 9.87], [6.94, 8.4, 9.13], [7.21, 1.29, 3.75]], "O": [[2.36, 0.47, 9.3], [6.58, 9.83, 6.72], [0.75, 9.84, 6.13], [7.03, 8.3, 3.97], [0.21, 9.88, 8.86], [8.85, 3.97, 9.7], [10.79, 9.41, 0.2], [10.44, 3.32, 0.85], [2.49, 8.73, 7.98], [7.34, 3.73, 2.85], [6.36, 11.02, 10.69], [7.91, 8.75, 0.06], [7.5, 5.58, 5.28], [10.98, 1.98, 9.67], [5.37, 3.2, 8.86], [7.75, 7.61, 6.96], [9.25, 1.51, 6.78], [5.49, 5.46, 3.34], [7.89, 6.17, 8.95], [5.88, 1.56, 1.98], [4.98, 11.11, 4.43], [5.23, 0.38, 8.2], [8.53, 10.65, 5.28], [2.47, 5.93, 7.56], [6.87, 10.33, 2.24], [0.12, 7.2, 7.43], [2.06, 9.62, 1.72], [6.41, 1.23, 6.12], [6.98, 4.37, 7.5], [9.49, 1.79, 3.63], [0.93, 1.07, 0.91], [1.92, 1.29, 4.43], [9.55, 8.04, 5.24], [7.65, 1.43, 8.89], [3.05, 2.94, 2.03], [0.71, 8.62, 3.86], [1.04, 7.44, 1.38], [0.84, 1.07, 7.36], [4.75, 9.16, 1.04], [3.03, 2.84, 7.64], [9.48, 5.57, 3.22], [5.09, 7.19, 8.2], [0.62, 4.05, 8.47], [1.33, 3.85, 5.68], [4.03, 3.24, 4.63], [9.46, 8.63, 2.42], [2.23, 2.91, 10.48], [8.49, 10.16, 8.32], [2.32, 5.08, 3.43], [0.56, 3.05, 3.01], [9.18, 0.91, 1.02], [3.12, 11.11, 6.55], [4.06, 6.27, 5.56], [4.28, 8.95, 6.02], [2.84, 7.92, 10.54], [3.74, 6.26, 1.55], [7.33, 6.71, 1.91], [6.76, 2.88, 10.86], [4.41, 1.41, 10.98], [0.97, 6.39, 5.23], [5.95, 5.38, 10.7], [0.03, 5.52, 10.72], [3.58, 0.28, 1.83], [11.12, 10.99, 2.85], [3.5, 8.04, 3.36], [9.95, 5.08, 6.82]], "Ta": [[4.94, 10.87, 6.27], [2.22, 3.11, 4.1], [10.53, 1.62, 2.03], [5.39, 11.07, 1.17], [7.65, 5.47, 3.38], [10.58, 3.8, 10.19], [1.67, 10.52, 7.91], [0.16, 8.08, 5.62], [3.7, 7.49, 7.1], [6.9, 4.34, 9.57], [8.23, 5.73, 7.07], [0.18, 9.21, 1.98], [3.81, 6.22, 3.6], [2.67, 1.67, 0.75], [7.83, 8.89, 5.48], [1.68, 2.27, 8.71], [5.83, 1.46, 9.62], [3.16, 8.05, 1.15], [7.71, 8.57, 1.88], [7.84, 0.47, 7.24], [0.78, 5.29, 6.86]]}}, "density": {"method": "The volume that VASP's r²SCAN+rVV10 gave after the learned potential's quench.", "known_error": "It was 4% from the measured density (root mean square) in 45 oxide glasses and dense films.", "g_per_cm3": 7.26}, "thermal_conductivity": {"method": "Calculated by the harmonic theory of Allen and Feldman, in r²SCAN+rVV10 without spin, by our plane-wave PAW DFT code. That relaxed the cell's atoms again at its volume, to 0.003 eV/Å, and found its force constants by perturbation theory, at 500 eV and Γ. They were interpolated to 4×4×4 wavevectors, with the long-ranged forces of the Born charges. A mode's diffusivity sums its couplings to the others by the heat flux, and we gave that sum's delta function a Gaussian's standard deviation of 1.1 meV, which is four spacings of the lower half of the modes. The modes have Bose–Einstein statistics, and the structure is frozen at every temperature. Anharmonicity, the long free paths of sound waves, any electrons' heat and a film's interfaces are left out.", "known_error": "It usually reads low, and it failed its check on films. For about 55 bulk oxide glasses at room temperature, it gave a median 0.8 of the measured value, and 0.65 to 1.1 for eight in ten. About a quarter of those were measured as diffusivities, which we multiplied by our own heat capacities. For 19 oxide and nitride films the median was 0.8 too, but that range was 0.5 to 1.6, and it predicted the changes between one laboratory's films no better than assuming none. In–Zn and In–Ga–Zn oxides read 0.45 to 0.75, and no oxide of Hf or Zr could be checked. Other temperatures are nearly unchecked, and the cold values can be much lower still, as Si₃N₄'s was at 100 K.", "cautions": ["Some of these results are doubtful; see the notes after them."], "at_300_k_w_per_m_k": 0.672, "along_x_y_and_z_at_300_k_w_per_m_k": [0.664, 0.664, 0.689], "by_temperature_w_per_m_k": {"100 K": 0.378, "150 K": 0.49, "200 K": 0.571, "250 K": 0.63, "300 K": 0.672, "400 K": 0.728, "500 K": 0.76, "600 K": 0.779}, "notes_on_the_results": {"cautions": ["In this cell, some interpolated modes away from Γ are imaginary, and are left out."]}}, "dielectric_response": {"method": "Perturbation theory in r²SCAN+rVV10 by our DFT code, on a shifted 2×2×2 mesh, with the ions' part from the harmonic modes at Γ. One soft mode can dominate that part in a cell.", "known_error": "These weren't themselves checked against measurements. In 356 oxide cells both constants were a median 2% above those of a method in VASP, whose static constant erred by about 25% against measured oxides. That one was 1.6 to 1.8 times too high for five of nine films with much La or Zr, and only 0.4 to 0.6 of the four highest measured constants, those of Nb₂O₅, SrTa₂O₆, LaLuO₃ and a bismuth borate.", "electronic_dielectric_constant": 4.16, "static_dielectric_constant": 21.3, "mean_born_charges_e": {"La": 4.45, "O": -2.46, "Ta": 5.82}}, "run_times": ["r²SCAN+rVV10 relaxation, perturbation theory with a field and Allen–Feldman sums in our DFT code (96 atoms): 572 s on 16 vCPUs (AMD EPYC)."]}